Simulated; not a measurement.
{"step": "Al(CH3CH(CH2)CH3)3Cl* + RuCl(CO)3* → Al(CH3CH(CH2)CH3)2Cl* + Ru(CH3CH(CH2)CH3)Cl(CO)3*", "abbreviations": {"CH3CH(CH2)CH3": "isobutyl, C4H9"}, "face": "RuAl(100)", "about": "Part of a network of reactions for the thermal atomic layer deposition of RuAl on itself. The slab was cut from the crystal at rev-vdW-DF2's lattice (a = 2.993 Å), and is 8.8 Å thick, with its lowest 57% of atoms held and Al outermost. In rev-vdW-DF2 it had the lowest surface energy of 8 endings of 5 low-index faces that aren't polar, each in its smallest cell, at chemical potentials midway between those of the film's equilibria with its two neighbouring solids. In rev-vdW-DF2's tests of this slab with Cl, CO and an adatom, a finer k-mesh than the energies' moved an energy of adsorption by up to 0.02 eV (0.9%), a wider cell (where the site was the same) by 0.02 eV (0.9%), and more held layers by 0.02 eV (1.2%), where the percentages are of those energies' mean size.", "method": "Plane-wave PAW DFT in our DFT code. rev-vdW-DF2 made the structures and vibrations, from starts that learned potentials proposed, and r²SCAN+rVV10, optB88-vdW and RPBE are single points on those structures. optB88-vdW is close kin to rev-vdW-DF2, so their agreement shows little, and RPBE has no dispersion, so it binds large fragments too weakly. A star marks what is adsorbed. Each fragment is alone in its cell on a clean face, where a film that grows is crowded and rough. Energies are electronic, with no zero-point energy unless they say so. The slab is Al72Ru54, with its lowest 72 atoms held, in a cell of 1.61 nm² by 30 Å, with a dipole correction. Its k-mesh is 2×2 shifted for structures and 3×3 for energies, which are extrapolated from a Gaussian smearing of 0.2 eV. Each energy had a search for lower electronic states. rev-vdW-DF2's also tested for a magnet, and the other methods have spin only where it found one. Wavenumbers are with the slab held still, so by the reduced mass the stretch of a bond to one of its atoms is too low, by up to about half where that atom is much the lighter. Reactants and products are each at their lowest found, and apart, from runs that aren't among those timed here. Atoms count as bonded within 1.22 times the sum of their covalent radii plus 0.1 Å, and hollows of different stacking aren't told apart.", "search": "The learned potential PET-MAD began 36 scans and 80 guesses with the bonds half made, and refined the lowest, which it also tried at 24 other places. Another learned potential climbed from 32 copies of the lowest tops. DFT tried 4 of the lowest paths, and a lower one may exist. Moves between sites and conformers are taken to be faster than the step. One calculator jumped between all these structures, which is the likely cause of any warning on its trajectory's energy.", "known_errors": ["Against 15 barriers of small molecules on Ru, Rh, Ir and NiAl, derived from measurements (three are those of functionals that match molecular beams, one of them RPBE), the mean absolute error was 0.41 eV (46% of the mean size) in rev-vdW-DF2, 0.50 (55%) in r²SCAN+rVV10, 0.35 (39%) in optB88-vdW and 0.16 (18%) in RPBE. On average rev-vdW-DF2 put the 7 from the gas 0.56 eV (77%) too low, the 5 splittings on the surface 0.29 eV (31%) too low and the 3 recombinations 0.28 eV (22%) too high. In rev-vdW-DF2, 29 differences between them of over 0.2 eV (0.87 on average) were 58% off, and 86% had the right sign. So rev-vdW-DF2 missed our pass mark (0.2 eV and 25%, with differences under 50% off and 85% right in sign). RPBE met it. Trends between faces are barely tested. No measured case had a halogen, a precursor or a large ligand, or was on Mo or a silicide.", "In all 26 whole reactions that were checked against tabulated enthalpies (of metal halides, carbonyls and RuO₄), all four methods put the way from the gaseous precursor to the film too far uphill, by a mean 1.6 to 1.9 eV a molecule (47% to 57% of the mean size). Their spread doesn't show this error, and how it's shared among the steps is unknown.", "A random 162 steps were searched again on PET-MAD alone, about three times as hard and from another seed. In rev-vdW-DF2 its top was over 0.1 eV lower (about 14% of a typical barrier) in 24, and that much higher in 11. Only 10 of the lower ones were converged saddles that lead to the products, and those were at most 0.5 eV lower.", "As a test of the program alone, VASP made r²SCAN+rVV10 single points on the same structures for 1099 steps of smaller fragments without spin. Its barriers differed from our DFT code's by a mean 0.004 eV (0.6% of their mean size), and by at most 0.03."], "outcome": "The top is a saddle that was converged on DFT's forces, with a negative curvature along its mode. DFT relaxations from its two sides gave the structures before and after it. Those could stop at 0.05 eV/Å, so either may be a shelf and no true minimum.", "top_above_the_reactants_eV": {"rev-vdW-DF2": 1.99, "r²SCAN+rVV10": 2.0, "optB88-vdW": 1.84, "RPBE": 1.89, "range": "0.16 eV, 8% of their mean size (0.16 eV without RPBE)"}, "reaction_energy_eV": {"rev-vdW-DF2": 0.35, "r²SCAN+rVV10": 0.3, "optB88-vdW": 0.34, "RPBE": 0.47, "range": "0.17 eV, 47% of their mean size (0.05 eV without RPBE)", "signs": "agree"}, "rates": {"about": "By transition-state theory, at kT/h over the highest in free energy of the top and the two sides, with no tunnelling, diffusion or count of equivalent paths. Where two fragments meet, a constant is per site, and is to be multiplied by both coverages. The adsorbate's atoms vibrate harmonically on a rigid slab, with imaginary modes and those under 50 cm⁻¹ raised to that, which understates the entropy of what is loosely bound.", "°C": [200, 300, 400], "forward": {"rev-vdW-DF2_zero_point_change_to_the_top_eV": 0.05, "rev-vdW-DF2_prefactor_over_the_top_at_300_°C_per_s": "6.6e+12", "log10_rate_constant_per_s": {"rev-vdW-DF2": [-8.9, -5.1, -2.4], "r²SCAN+rVV10": [-9.0, -5.2, -2.5], "optB88-vdW": [-7.3, -3.8, -1.3], "RPBE": [-7.9, -4.2, -1.7], "range": [1.7, 1.4, 1.2], "range_without_RPBE": [1.7, 1.4, 1.2]}}, "backward": {"rev-vdW-DF2_zero_point_change_to_the_top_eV": 0.02, "rev-vdW-DF2_prefactor_over_the_top_at_300_°C_per_s": "4.4e+12", "log10_rate_constant_per_s": {"rev-vdW-DF2": [-5.2, -2.0, 0.2], "r²SCAN+rVV10": [-5.8, -2.5, -0.3], "optB88-vdW": [-3.6, -0.7, 1.3], "RPBE": [-2.9, -0.1, 1.8], "range": [2.9, 2.4, 2.1], "range_without_RPBE": [2.2, 1.8, 1.6]}}}, "in_rev-vdW-DF2": {"apart": {"Al(CH3CH(CH2)CH3)3Cl*": "Cl to 1 Al", "RuCl(CO)3*": "Ru to 3 Al and 1 Ru; C to 4 Al and 1 Ru; O to 2 Al; Cl to 1 Al", "Al(CH3CH(CH2)CH3)2Cl*": "Al to 4 Al and 1 Ru; C to 1 Al; Cl to 1 Al", "Ru(CH3CH(CH2)CH3)Cl(CO)3*": "Ru to 1 Al; O to 1 Al (×2); Cl to 1 Al"}, "along_the_path": {"before": {"eV_against_the_top_on_the_structures_mesh": -0.73, "parting_Al1–C2_Å": 1.99, "forming_C2–Ru42_Å": 4.36, "bonded": "Cl to 1 Al (×2); Ru to 1 Al; O to 1 Al (×2)"}, "top": {"eV_against_the_top_on_the_structures_mesh": 0.0, "parting_Al1–C2_Å": 2.29, "forming_C2–Ru42_Å": 2.37, "bonded": "Cl to 1 Al (×2); Ru to 1 Al; O to 1 Al (×2); C to 2 Al"}, "after": {"eV_against_the_top_on_the_structures_mesh": -0.15, "parting_Al1–C2_Å": 3.35, "forming_C2–Ru42_Å": 2.2, "bonded": "Cl to 1 Al (×2); Ru to 1 Al; O to 1 Al (×2)"}}, "at_the_top": {"bonds_to_the_slab_Å": {"Cl41–Al(s)": [2.45], "Ru42–Al(s)": [2.81], "O44–Al(s)": [2.02], "C45–Al(s)": [2.36, 2.47], "O46–Al(s)": [1.92], "Cl49–Al(s)": [2.31]}, "own_bonds_Å": {"Al1–C2": 2.29, "C2–C5": 1.53, "C5–C7": 1.53, "C5–C11": 1.53, "Al1–C15": 1.99, "C15–C18": 1.54, "C18–C20": 1.53, "C18–C24": 1.53, "Al1–C28": 1.99, "C28–C31": 1.54, "C31–C33": 1.53, "C31–C37": 1.53, "Al1–Cl41": 2.34, "C2–Ru42": 2.37, "Ru42–C43": 1.89, "C43–O44": 1.21, "Ru42–C45": 1.9, "C45–O46": 1.25, "Ru42–C47": 1.84, "C47–O48": 1.16, "Ru42–Cl49": 2.61}, "bader_charge_e": -2.57, "bader_charges_e": {"Al1": 2.23, "C2": -0.53, "C5": 0.1, "C7": 0.01, "C11": 0.02, "C15": -0.66, "C18": 0.08, "C20": 0.02, "C24": 0.01, "C28": -0.66, "C31": 0.09, "C33": 0.02, "C37": 0.02, "Cl41": -0.89, "Ru42": 0.64, "C43": 0.66, "O44": -1.32, "C45": 0.3, "O46": -1.31, "C47": 0.92, "O48": -1.13, "Cl49": -0.76}, "work_function_eV": {"clean": 3.39, "with_it": 3.87}, "largest_move_of_a_slab_atom_Å": 0.23, "wavenumbers_cm-1": "293i 33 37 42 48 49 53 58 63 68 70 78 81 83 90 93 98 105 114 119 126 131 141 149 162 163 174 178 201 207 224 229 238 239 243 249 261 274 276 293 324 346 346 356 369 377 387 406 409 430 441 469 475 499 507 530 546 560 578 617 643 657 679 788 799 804 858 889 891 897 913 922 934 942 942 946 947 1001 1010 1021 1055 1097 1142 1153 1162 1162 1163 1171 1187 1192 1291 1295 1301 1308 1316 1321 1334 1341 1347 1348 1353 1364 1375 1389 1390 1423 1430 1431 1434 1438 1440 1443 1444 1451 1454 1454 1455 1458 1618 1956 2844 2870 2889 2894 2896 2904 2911 2922 2923 2929 2930 2933 2942 2959 2960 2962 2982 2985 2987 2990 2991 2996 2998 3001 3006 3010 3084", "structure_Å": "Al1 0.00 0.00 4.76; C2 2.28 -0.21 4.80; H3 1.89 -1.14 4.37; H4 2.00 0.77 4.39; C5 2.87 -0.26 6.21; H6 3.91 0.13 6.16; C7 2.13 0.65 7.20; H8 2.62 0.65 8.18; H9 1.09 0.31 7.36; H10 2.09 1.69 6.84; C11 2.94 -1.70 6.72; H12 3.51 -2.34 6.04; H13 3.43 -1.74 7.71; H14 1.93 -2.12 6.83; C15 -0.45 1.94 4.87; H16 0.50 2.47 5.05; H17 -1.05 2.10 5.79; C18 -1.17 2.60 3.68; H19 -0.65 2.31 2.75; C20 -1.11 4.13 3.78; H21 -1.60 4.49 4.70; H22 -1.62 4.61 2.92; H23 -0.06 4.49 3.80; C24 -2.63 2.14 3.57; H25 -3.13 2.63 2.72; H26 -3.19 2.41 4.48; H27 -2.70 1.05 3.43; C28 -0.77 -1.54 5.77; H29 -0.37 -1.47 6.80; H30 -0.29 -2.44 5.34; C31 -2.29 -1.76 5.86; H32 -2.46 -2.65 6.50; C33 -3.00 -0.59 6.53; H34 -2.91 0.33 5.93; H35 -4.07 -0.79 6.67; H36 -2.57 -0.37 7.52; C37 -2.93 -2.07 4.50; H38 -3.99 -2.34 4.62; H39 -2.89 -1.20 3.83; H40 -2.42 -2.90 3.99; Cl41 -0.35 -0.66 2.55; Ru42 3.81 -0.13 2.99; C43 5.27 1.03 2.74; O44 6.15 1.63 2.15; C45 2.78 -1.39 2.01; O46 2.28 -2.53 1.96; C47 4.89 -1.48 3.63; O48 5.57 -2.35 3.99; Cl49 2.34 1.93 2.36; Al(s) -0.12 -0.51 0.12; Al(s) 4.07 -0.53 0.22; Al(s) 6.21 1.59 0.13; Al(s) 1.98 -2.68 0.07; Al(s) 2.00 1.61 0.10"}}, "notes": ["Whatever has over nine atoms other than H is in a wider cell than the rest. Each energy is taken against its own cell's clean slab."], "run_times": ["a search for a fragment's poses with the learned potential PET-MAD (167 atoms): 1,919 s on 16 vCPUs (AMD EPYC).", "a search for a step's saddles with the learned potential PET-MAD (175 atoms): 7,483 s on 16 vCPUs (Intel Xeon).", "rev-vdW-DF2 search for a saddle and its ends in our DFT code, with the learned potential PET-MAD choosing the steps, 2 runs (175 atoms): 2,852 to 14,991 s each on 16 vCPUs (AMD EPYC).", "rev-vdW-DF2 relaxation of a slab in our DFT code (126 atoms): 84 s on 16 vCPUs (AMD EPYC).", "rev-vdW-DF2 single point on a slab in our DFT code, with a search for lower electronic states, 3 runs (126 to 175 atoms): 59 to 1,844 s each on 16 vCPUs (AMD EPYC, Intel Xeon).", "r²SCAN+rVV10 single point on a slab in our DFT code, with a search for lower electronic states, 2 runs (126 to 175 atoms): 273 to 338 s each on 16 vCPUs (AMD EPYC).", "optB88-vdW single point on a slab in our DFT code, with a search for lower electronic states, 2 runs (126 to 175 atoms): 100 to 110 s each on 16 vCPUs (AMD EPYC).", "RPBE single point on a slab in our DFT code, with a search for lower electronic states, 2 runs (126 to 175 atoms): 68 to 127 s each on 16 vCPUs (AMD EPYC, Intel Xeon).", "searches for saddles and their ends with a learned potential, and not DFT (175 atoms): 48 s on one shared H100.", "rev-vdW-DF2 relaxation of a held top in our DFT code, with the learned potential PET-MAD choosing the steps (175 atoms): 175 s on 16 vCPUs (AMD EPYC).", "rev-vdW-DF2 force constants of an adsorbate by finite differences in our DFT code, 9 runs (175 atoms): 944 to 4,377 s each on 16 vCPUs (AMD EPYC, Intel Xeon)."]}